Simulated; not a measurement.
{"formula": "TbNiAl4", "space_group": "Cmcm", "property": "optical response and colour of a metal", "method": {"name": "r²SCAN", "program": "our DFT code", "known_error": "In our tests on 21 metals, its reflectance near 633 nm missed the measured one by 4 percentage points in the median, but by 19 to 28 in copper, TiN and AuAl₂, and in an earlier test by 38 in VN."}, "notes": ["The spectrum is that of independent particles, without local fields or spin–orbit coupling. The free electrons' damping isn't calculated, but taken as 0.1 eV. The transitions between bands are smeared by 0.1 eV, and their lifetimes, which would smooth peaks and dips, are left out.", "A reflectance is a flat surface's at normal incidence, and the colour is that of its mirror reflection in daylight. They and ε are means over polarisations. The film is free-standing and has that mean ε, and the sunlight is AM1.5G. The sphere is far smaller than the wavelength, and a value for a range is a mean over photon energy.", "The 4f electrons of Tb are held in the core, so every transition from or to them is missing.", "The lowest plasmon is taken as the first energy at which ε₁ rises through zero with an ε₂ under 2, or under 5 if that zero is sharp. The strongest peak of energy loss can lie far higher. Over 8 eV ε₁ often grazes zero, so the plasmon can be many eV wide, and another zero could have counted. Its energy hasn't been tested against measurement.", "The remaining notes are on the crystal's structure and ground state.", "Tb is calculated as trivalent, with its 4f electrons held in the core, so their moment and levels are left out. Its PAW file is pslibrary's, regenerated with an added f projector that was set by agreement with VASP."], "values": {"unscreened_plasma_energy_of_free_electrons_eV": 4.33, "least_unscreened_plasma_energy_over_polarisations_eV": 2.98, "polarisation_of_plasmon_and_onset": "along a", "lowest_plasmon_eV": 15.76, "interband_onset_eV": null, "reflectance_percent": {"450 nm": 57, "550 nm": 56, "633 nm": 56, "650 nm": 56}, "permittivity_at_633_nm": {"ε1": 0.79, "ε2": 23}, "interband_ε2": {"0.5 eV": 55, "0.75 eV": 46, "1 eV": 33, "1.25 eV": 31, "1.5 eV": 30, "2 eV": 23, "3 eV": 18, "5 eV": 8.3}, "colour_CIELAB": {"L*": 80, "a*": -1, "b*": -1, "C*": 1}, "sunlight_absorbed_by_an_opaque_piece_percent": 39, "daylight_through_a_10_nm_film_percent": 18, "width_of_hyperbolic_range_eV": 0.0, "absorption_of_a_small_sphere_in_water_um2_per_um3": {"400 to 700 nm": 12, "700 to 1350 nm": 4.8}, "mean_interband_ε2_from_800_to_2500_nm": 37}, "structure": {"cell": {"a": 4.047, "b": 15.391, "c": 6.573}, "sites": [["Tb", "4c", 0, 0.3828, 0.25], ["Ni", "4c", 0, 0.7263, 0.25], ["Al", "4a", 0, 0, 0], ["Al", "4c", 0, 0.5774, 0.25], ["Al", "8f", 0, 0.1898, 0.0532]], "relaxed_in": "r²SCAN", "starting_structure": "a calculated one from the Materials Project"}, "ground_state": {"method": "r²SCAN", "program": "our DFT code", "energy_above_hull_meV_per_atom": 0, "magnetic_order_without_4f_moments": "none"}, "notes_on_the_results": {"notes": ["The free electrons' plasma energy is 4.33 eV (5.2 along a, 3.0 along b and 4.6 along c). The plasmon is given for light polarised along a, where the crystal conducts best. That polarisation's ε₁ first rises through zero at 1.76 eV, but with an ε₂ of 21 that is too damped to count as a plasmon. The lowest zero that is sharp, or has little loss, is the plasmon at 15.76 eV.", "For light polarised along a, the ε₂ of the transitions between bands is already over 1 at 0.3 eV, the lowest energy that is looked at, so no onset is given. A clear window, in which it stays under 1 just above the plasmon, is looked for only where the plasmon lies under 5 eV.", "At 633 nm, by axis, ε is −0.57 + 22i along a, 4.8 + 24i along b and −1.8 + 25i along c. Depending on the polarisation, it reflects 56% along a, 54% along b and 58% along c, a contrast of 4 points.", "The absorption of a small sphere of it in water has no strong, clear peak between 0.5 and 5 eV, but rises to 62 μm² per μm³ by 5 eV. The sphere's plasmon needs ε₁ near −3.5 and a small ε₂.", "From 0.38 eV to 2.38 eV, ε₁ is negative for one polarisation and positive for another. But to count as hyperbolic it has to be larger in size than ε₂ in both, and no such range is 0.05 eV wide. Within that stretch it comes nearest at 0.60 eV, where ε is −60 + 55i along a, 16 + 63i along b and −35 + 57i along c."]}, "run_times": {"this_property": ["Our DFT code, r²SCAN single point with independent-particle optics (12 atoms, 360 k-points, 81 empty bands): 22 min on 4 vCPUs (AMD EPYC)."]}}